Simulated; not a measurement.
{"formula": "TiSi", "space_group": "Pnma", "property": "relaxed structure and ground state", "method": {"name": "revPBE+D3", "program": "dft", "in_general": "The crystal is relaxed with density functional theory in a plane-wave PAW code, using revPBE+D3, with spin. That is revPBE, a GGA functional, with the D3(BJ) correction for dispersion forces. DFT starts from a learned potential's guess (PET-MAD or PET-OMat) where that lies near the starting structure, and from the starting structure too where the guess goes far. A few collinear magnetic orders are tried wherever a moment survives, and the relaxation keeps the starting symmetry unless such an order lowers it. All this is at 0 K, for perfectly ordered crystals, without zero-point energy, spin–orbit coupling or a Hubbard U."}, "values": {"volume_Å3_per_atom": 13.96, "density_g_per_cm3": 4.52, "formation_energy_eV_per_atom": -0.931, "band_gap_eV": 0.0, "magnetic_order": "none"}, "structure": {"cell": {"a": 6.357, "b": 3.578, "c": 4.911}, "sites": [["Ti", "4c", 0.175, 0.25, 0.1284], ["Si", "4c", 0.0445, 0.25, 0.646]], "relaxed_in": "revPBE+D3", "starting_structure": "a calculated one from the Materials Project", "before_relaxation": {"space_group": "Pnma", "cell": {"a": 6.512, "b": 3.632, "c": 4.993}, "sites": [["Ti", "4c", 0.1757, 0.25, 0.1282], ["Si", "4c", 0.0439, 0.25, 0.6446]]}}, "notes_on_the_results": {"notes": ["Relaxed TiSi: space group Pnma, 8 atoms in the primitive cell, 13.96 Å³ per atom, 4.52 g/cm³", "Neighbours: Ti has 7 Si at 2.51 to 2.71 Å and 8 Ti (2 at 3.12, 4 at 3.18 and 2 at 3.40 Å). Si has 2 Si at 2.36 Å and 7 Ti at 2.51 to 2.71 Å.", "Formation energy: −0.931 eV per atom, from ω-Ti (space group P6/mmm; revPBE+D3 puts this form 19 meV per atom lower than hcp Ti) and Si (space group Fd-3m).", "Magnetism: no moments. No lower state came from starting with parallel spins.", "Band gap (revPBE+D3): none, as the valence and conduction bands overlap, by at least 0.43 eV. The density of states at the Fermi level, averaged over about 0.1 eV, is 0.25 per eV per atom."]}, "run_times": {"this_calculation": ["revPBE+D3 single point, 5 runs (8 atoms): from 7 s (80 k-points, spin-polarised) to 15 s (792 k-points) on 4 vCPUs (Intel Xeon), summing to 48 s.", "revPBE+D3 relaxation (8 atoms, 320 k-points, 6 steps): 17 s on 4 vCPUs (Intel Xeon).", "revPBE+D3 relaxation (8 atoms, 792 k-points, 4 steps): 7 s on 16 vCPUs (AMD EPYC).", "revPBE+D3 single point with band energies, 3 runs (8 atoms, 384 k-points): from 10 s (bands at 25 k-points) to 21 s (bands at 338 k-points) on 4 vCPUs (Intel Xeon), summing to 43 s.", "revPBE+D3 single point with band energies (8 atoms, 384 k-points, bands at 1,041 k-points): 16 s on 16 vCPUs (Intel Xeon).", "s-dftd3, D3 dispersion energies at several volumes (8 atoms): 1 s on 4 vCPUs (AMD EPYC).", "Together these used 13 vCPU-minutes."]}}